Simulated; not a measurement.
{"formula": "Mg2Mn(PO4)2", "space_group": "P2_1/c", "property": "barrier to an ion's migration", "of": {"ion": "Mg", "charge": 2, "mechanism": "vacancy", "path": "the easiest that leads in all three directions"}, "method": {"name": "r²SCAN+U (U = 1.7 eV on Mn) in a supercell, on paths from nudged elastic bands in the learned potential PET-OMat", "program": "The DFT code, with UPET 0.3.1 and ASE 3.30 for the paths", "known_error": ""}, "notes": ["The barrier is the least energy, above the lowest form of one isolated vacancy, at which the hops that were found join into one network in three directions. The energy to make the vacancy, its binding to other defects, and zero-point motion are left out.", "The supercell has 52 atoms and repeats every 9.0 Å, with the crystal's lattice held. The vacancy is made by removing Mg²⁺, against a uniform background charge, so no polaron goes with it.", "The potential's own figures come from structures that the learned potential PET-OMat relaxed and DFT didn't. The potential was trained on PBE, and has no notion of charge.", "The search follows a limited number of forms and hops, and can miss a lower path.", "Fixed settings of the search for hops, unless a run says otherwise: BFGS relaxes the defect's forms to 0.015 eV/Å or for 150 steps, whichever comes first. Each hop is first relaxed halfway along, in up to 5 of the roomiest ways past the atoms in between. Only hops that may bear on a barrier, and a few more, get a band, by one of those ways. Another way gets one only if its middle lies below that band's top, so a lower way can be missed. A band starts with 5 to 9 images between its ends, and has springs of 1 eV/Å² and the improved tangent. FIRE moves it to 0.3 eV/Å or for 25 steps, and then, with its top image climbing and looser limits for the others, to 0.04 eV/Å or for 80 steps. A band that passes a resting place is split there. A top image that hasn't settled is then moved on its own, by BFGS. A hop is given up if its ends relax to other places, if over 0.12 eV/Å is left on its top image, or if an atom jumps over 2.2 Å between images. In a larger cell BFGS relaxes each form and saddle to 0.01 eV/Å or for 110 steps, with a saddle kept from moving along its unstable mode, or along its band if none is found. It counts as lost there if its fastest atom's distance to one of its 4 nearest neighbours changes by over 0.3 Å. Any band still running 120 minutes into the search is stopped, and so is any relaxation at 180 minutes.", "Fixed settings of the denser bands in PET-OMat: up to 12 hops that still have no saddle, and may decide the easiest path or the barrier that was asked for, get such bands from two starts, and keep the lower. Those have 7 to 35 images between their ends, whatever number the run has set, and springs of 5 eV/Å². FIRE moves them whole for up to 250 steps, and only then do their top images climb, by BFGS. They are given up 220 minutes into the search, and in this potential the search's other two limits on time are 180 minutes longer than usual.", "Fixed settings of DFT's correction of a hop: it takes up to 10 quasi-Newton steps, which start from the potential's force constants and move no atom over 0.2 Å. They end once the next is predicted to change the energy by under 0.02 eV, or 0.06 after the last that is allowed, and that change is added. A saddle whose first forces reach 0.15 eV/Å (rms) is also tested by a step off it, if any step is left.", "The remaining notes are on the crystal's structure and ground state.", "In our tests on oxides of divalent Mn or Ni, the gap in r²SCAN with a U was mostly too narrow, by up to 1.8 eV.", "r²SCAN+U can choose the wrong magnetic order, or give one to a crystal that really has none."], "caution": "Some of these results are doubtful; see the notes after them.", "structure": {"cell": {"a": 5.095, "b": 8.413, "c": 8.977, "beta": 121.08}, "sites": [["Mg", "4e", 0.0126, 0.1406, 0.6071], ["Mn", "2a", 0, 0, 0], ["P", "4e", 0.3298, 0.6986, 0.2973], ["O", "4e", 0.1704, 0.6372, 0.7379], ["O", "4e", 0.1783, 0.5791, 0.1449], ["O", "4e", 0.2714, 0.6524, 0.4435], ["O", "4e", 0.3277, 0.2067, 0.1371]], "relaxed_in": "r²SCAN+U (U = 1.7 eV on Mn)", "starting_structure": "a calculated one from the Materials Project"}, "values": {"barrier_in_all_three_directions_eV": 2.23, "hops_calculated_in_DFT": [{"between": "two Mg sites", "length_Å": 4.96, "saddle_above_the_lowest_form_eV": 2.23}, {"between": "two Mg sites", "length_Å": 5.09, "saddle_above_the_lowest_form_eV": 2.41}], "neighbours_of_the_moving_ion": {"at_the_limiting_saddle": "3 O at 1.97 to 2.09 Å, 2 more O at 2.35 to 2.47 Å and 1 P at 2.56 Å", "nearest_other_atom_there": "O at 2.90 Å", "nearest_O_there_had_they_not_moved": "2.18 to 2.62 Å", "nearest_O_when_it_is_on_its_lattice_site": "5 at 1.96 to 2.16 Å"}, "by_the_learned_potential_alone": {"barrier_in_all_three_directions_without_size_correction_eV": 1.9, "energies_along_the_limiting_hop_without_size_correction_eV": [0.03, 0.46, 1.16, 1.66, 1.9, 1.5, 1.56, 1.65, 1.48, 0.57, 0.03], "limiting_hop_bows_by_Å": 1.3}}, "ground_state": {"method": "r²SCAN+U", "program": "dft", "energy_above_hull_meV_per_atom": 4, "magnetic_order": "antiferromagnetic"}, "notes_on_the_results": {"notes": ["The path also needs 2 other kinds of hop, with lower saddles, which this calculation left to the potential.", "The barrier isn't corrected for the strain between the defect and its periodic copies, which is often worth 0.1 eV. The potential's correction, from a cell of 312 atoms (16.8 Å), wasn't applied, since not every form and saddle could be followed into that cell. The potential's own barrier is about the same in both cells, at 1.90 and 1.93 eV. By a sum over point charges, the charge's interaction with its copies makes the barrier too high by about 1.5 eV divided by the static permittivity, which wasn't calculated.", "In the potential, and before any correction for the cell's size, the limiting hop has a resting place on the way, 0.40 eV below the saddle.", "The supercell's net moment is 0.0 μB with the vacancy at rest, and 0.0 at the saddle. Each was started from one pattern of spins, and other states of the spins or orbitals, which weren't searched, could shift the barrier.", "On the potential's vacancy and saddle, r²SCAN+U found forces of 1.42 eV/Å (rms). Relaxing them in r²SCAN+U moved atoms by up to 0.28 Å. That took 5 steps for the vacancy and 3 steps for the saddle.", "Of 8 candidate hops, the potential has a finished band for 7. With no correction for the cell's size, it has the limiting hop's top at 1.90 eV. The lowest hops that this calculation left to the potential are one of 3.01 Å, with its top at 0.71 eV; one of 5.12 Å, at 1.18 eV; one of 5.10 Å along a, at 1.63 eV. Those with no finished band include one of 6.33 Å, whose roughly relaxed middle lies at 3.46 eV.", "The easiest path, which crosses the crystal along a, takes 2.03 eV, by a calculation that rests partly on structures which only the potential relaxed.", "To the potential this lattice is squeezed, with a mean pressure of 2.9 GPa, which can shift its own values. PET-OMat learned the oxides and fluorides of Mn with a Hubbard U. PET-OMat takes no spins as input, and learned mostly from parallel ones.", "In the supercell the potential has 1.18 eV for the saddle that limits its own easiest path, and on the same structures, with no atom moved, a second potential, MACE-MPA-0, has 1.23 eV.", "The remaining notes are on the crystal's structure and ground state.", "In rougher runs, whose k-points may differ, another magnetic order lies only 1.5 meV per Mn above the one that is given, and has a gap in r²SCAN+U that is about 0.3 eV narrower."]}, "run_times": {"this_property": ["The learned potential PET-OMat, relaxations and nudged elastic bands for a vacancy's hops, then single points of the smaller cell in MACE-MPA-0 (51 atoms, at least 7 paths, minima and saddles relaxed again with 311 atoms): 6.8 min on 16 vCPUs (Intel Xeon).", "The learned potential PET-OMat, finite-difference Hessian to precondition DFT's steps, 3 runs (51 atoms): 37 to 40 s each on 4 vCPUs (AMD EPYC), summing to 1.9 min.", "r²SCAN+U single point, 17 runs (51 atoms, 1 k-point, spin-polarised, charged cell): 20 to 24 s each on 4 vCPUs (AMD EPYC), summing to 6.3 min.", "Together these used 2.4 vCPU-hours."]}}